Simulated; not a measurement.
{"formula": "La3ZnAlS7", "space_group": "P6_3", "property": "electronic permittivity and Born charges", "method": {"name": "HSE06 perturbation theory, with the ions held, on the structure from r²SCAN", "program": "dft", "known_error": "In our tests of HSE06 on 19 crystals without moments, the electronic permittivity was typically 2% from the measured one, and at worst 35% too low."}, "notes": ["Those differ slightly, which adds to the error of any difference between the runs, and can by itself fail a check.", "The indices and the reflectance, at normal incidence, hold well below the gap and above the vibrations, and the polarisability is by Clausius and Mossotti's relation. A single permittivity is a mean over directions, and the single index and the reflectance follow from the mean electronic permittivity. The principal indices are listed lowest first, and the birefringence is their spread.", "Tensors have x along a and y in the plane of a and b, and a Born tensor is that of the atom at its site's listed position, with a row for each direction of the field. An element's sites are numbered in the structure's order.", "The structure's stability wasn't tested in HSE06.", "The remaining notes are on the crystal's structure and ground state.", "The gap in r²SCAN is typically 20 to 30% too narrow, by our tests."], "caution": "Some of these results are doubtful; see the notes after them.", "structure": {"cell": {"a": 10.277, "c": 6.118}, "sites": [["La", "6c", 0.1377, 0.3752, 0], ["Zn", "2a", 0, 0, 0.0635], ["Al", "2b", "1/3", "2/3", 0.4189], ["S", "2b", "1/3", "2/3", 0.7827], ["S", "6c", 0.0927, 0.2486, 0.5334], ["S", "6c", 0.1037, 0.5831, 0.2723]], "relaxed_in": "r²SCAN", "starting_structure": "a calculated one from the Materials Project"}, "values": {"electronic_permittivity": 5.84, "refractive_index": 2.42, "principal_refractive_indices": [2.364, 2.443, 2.443], "birefringence": 0.079, "reflectance_below_the_gap": 0.172, "electronic_polarisability_Å3_per_formula_unit": 41.2, "electronic_permittivity_tensor": [[5.97, 0, 0], [0, 5.97, 0], [0, 0, 5.59]], "born_charges_e": [{"site": "La", "mean": 4.15, "tensor": [[3.74, -0.13, 0.3], [-0.08, 4.93, 0.52], [0.29, 0.19, 3.78]]}, {"site": "Zn", "mean": 1.52, "tensor": [[1.79, -0.01, 0], [0.01, 1.79, 0], [0, 0, 0.98]]}, {"site": "Al", "mean": 2.57, "tensor": [[2.36, 0.09, 0], [-0.09, 2.36, 0], [0, 0, 2.98]]}, {"site": "S1", "mean": -2.35, "tensor": [[-2.18, -0.02, 0], [0.02, -2.18, 0], [0, 0, -2.69]]}, {"site": "S2", "mean": -2.36, "tensor": [[-2.76, -0.09, 0.05], [-0.16, -2.09, -0.19], [0, -0.13, -2.23]]}, {"site": "S3", "mean": -2.37, "tensor": [[-2.67, 0.24, 0.25], [0.3, -2.46, -0.21], [0.34, -0.18, -1.97]]}]}, "ground_state": {"method": "r²SCAN", "program": "dft", "energy_above_hull_meV_per_atom": 7, "magnetic_order": "none"}, "notes_on_the_results": {"notes": ["The field's k-mesh was a little too coarse. So HSE06's response is corrected by two thirds of the change that r²SCAN shows from that mesh to a converged one, since HSE06's electronic permittivity changed by about that share in our tests. Uncorrected, the mean electronic permittivity is 5.79.", "The remaining notes are on the crystal's structure and ground state.", "The crystal's relaxation moved far from the starting structure."]}, "run_times": {"this_property": ["HSE06 single point (24 atoms, 12 k-points): 38 s on 16 vCPUs (AMD EPYC).", "HSE06 DFPT permittivity and Born charges with their ground state (24 atoms, 12 k-points): 11 min on 32 vCPUs (AMD EPYC).", "r²SCAN DFPT permittivity and Born charges with their ground state (24 atoms, 12 k-points): 99 s on 16 vCPUs (AMD EPYC).", "r²SCAN DFPT permittivity and Born charges with their ground state (24 atoms, 45 k-points, further k-points of its own for the field's response): 53 s on 16 vCPUs (AMD EPYC).", "Together these used 7.0 vCPU-hours."]}}